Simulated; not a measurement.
{"formula": "Ra2CeAmO6", "space_group": "Fm-3m", "property": "relaxed structure and formation energy", "method": {"name": "r²SCAN", "program": "dft", "known_error": "On compounds of Pa to Cm in our tests, with or without rVV10, it missed over 50 measured formation enthalpies by 0.07 to 0.08 eV per atom and 147 volumes by 2.2% on average."}, "notes": ["DFT took every step of the relaxation. No distortion of lower symmetry was looked for, except any that an order of spins or orbitals brings, so the crystal may be unstable against one.", "The values with spin–orbit coupling rest on a further run, with no atom moved and the spins started along c. All the others leave it out. With Pa to Cm we haven't tested the coupling's effect on the formation energy against measurement, and it can differ much between functionals and between programs.", "The hull is built from a list of measured and predicted phases of these elements, in the same method. Most of those were relaxed by a learned potential and then loosely by DFT, which in a few left the potential's cell as it was.", "In our tests the cohesive energies of Th to Cm missed by up to 1 eV per atom.", "The density takes Am's mass number as 243.", "Our list of phases has no other structure of this formula, so none was compared.", "Nearly all the compounds of Am and Ra from which the hull is built are copies of like elements' compounds, so a missing competing phase is likelier than usual.", "A partly filled 5f shell has several states in r²SCAN, and a calculation can end in one that is up to 0.1 eV per atom above the lowest, with another gap and another ranking of the magnetic orders. In our tests against measurement, r²SCAN bound trivalent americium too weakly, by about 0.8 eV for each Am atom, and tetravalent by 0.4. So it can make americium divalent where it really isn't.", "The moments on americium are the spins alone, without the orbital moment. In trivalent americium, the usual kind, the orbital moment cancels the spin, so americium may really have no moment.", "Radium and americium have no stable isotopes, so this crystal is radioactive.", "r²SCAN can choose the wrong magnetic order, or give one to a crystal that really has none."], "structure": {"cell": {"a": 8.905}, "sites": [["Ra", "8c", 0.25, 0.25, 0.25], ["Ce", "4a", 0, 0, 0], ["Am", "4b", 0.5, 0.5, 0.5], ["O", "24e", 0.2514, 0, 0]], "relaxed_in": "r²SCAN", "before_relaxation": {"source": "a guess, made by putting other elements into another crystal's structure, with its cell estimated from like compounds, by learned potentials and a fit to DFT's volumes", "left_out_as_compressed": true, "compared_with": "the relaxed cell, which is over 3% larger"}}, "values": {"formation_energy_eV_per_atom": -3.181, "energy_above_hull_meV_per_atom": 16, "cohesive_energy_eV_per_atom": 5.8, "band_gap_eV": 0.95, "gap_is_direct": false, "least_direct_gap_eV": 0.97, "density_g_per_cm3": 8.76, "volume_Å3_per_atom": 17.66, "magnetic_order": "antiferromagnetic", "kind_of_order_is_decided_in_this_method": true, "net_moment_μB_per_formula_unit": 0.0, "formation_energy_with_spin_orbit_eV_per_atom": -3.224, "band_gap_with_spin_orbit_eV": 0.87, "dimensions_of_bonding": 3, "is_polar": false, "nearest_neighbours_Å": {"Am–O": 2.21, "Ce–O": 2.24, "Ra–O": 3.15}, "neighbours": {"Ra": "12 O at 3.15 Å [RaO₁₂ cuboctahedron]", "Ce": "6 O at 2.24 Å [CeO₆ octahedron]", "Am": "6 O at 2.21 Å [AmO₆ octahedron]", "O": "1 Am at 2.21 Å, 1 Ce at 2.24 Å and 4 Ra at 3.15 Å"}, "shortest_distances_of_other_pairs_Å": {"Ra–Ce": 3.86, "Ra–Am": 3.86}, "lowest_mixture_of_other_formulas": [{"formula": "RaAmO3", "space_group": "R-3c", "share_of_atoms": 0.5, "formation_energy_eV_per_atom": -3.024, "structure_is_by_analogy": true}, {"formula": "RaCeO3", "space_group": "Imma", "share_of_atoms": 0.5, "formation_energy_eV_per_atom": -3.37, "structure_is_by_analogy": true}], "energy_above_that_mixture_meV_per_atom": 16}, "notes_on_the_results": {"notes": ["Through its 12 O, Ra shares faces with 6 Ra, 4 Ce and 4 Am, and corners with 12 Ra. Through its 6 O, Ce shares faces with 8 Ra, and corners with 6 Am. Through its 6 O, Am shares faces with 8 Ra, and corners with 6 Ce.", "The formation energy is relative to bcc Ra, fcc Ce, distorted double hcp Am (antiferromagnetic in r²SCAN, unlike the real metal) and O₂ molecules.", "The relaxed crystal is itself among the listed phases, one built by analogy with a form of Ba₂CePuO₆.", "In its magnetic order, a distortion strains the crystal by up to 1.1% and shifts atoms by up to 0.06 Å, which is averaged out in the structure that is given. Before that averaging, Am has 6 O (4 at 2.17 and 2 at 2.30 Å).", "Its gap is called direct or indirect in the zone of the magnetic cell, which is 4 times as large as the crystal's primitive cell and folds its bands. r²SCAN puts the filled 5f levels of americium too high and the empty ones too low, so the real gap may be much wider than r²SCAN's, as it was by 1.5 to 2 eV in our tests of three dioxides."]}, "run_times": {"relaxation_and_ground_state": ["r²SCAN single point, 10 runs (10 atoms, spin-polarised): from 22 s (4×4×4 k-mesh) to 87 s (8×8×8 k-mesh) on 4 vCPUs (Intel Xeon), summing to 7.4 min.", "r²SCAN single point, 6 runs (spin-polarised): from 13 s (20 atoms, 108 k-points, light settings) to 5.5 min (40 atoms, 64 k-points, light settings) on 16 vCPUs, summing to 13 min.", "r²SCAN relaxation, 5 runs (spin-polarised): from 59 s (10 atoms, 6×6×6 k-mesh, 6 steps) to 5.2 min (40 atoms, 36 k-points, 7 steps) on 16 vCPUs, summing to 14 min.", "r²SCAN single point with band energies, 3 runs (40 atoms, spin-polarised): from 66 s (16 k-points, bands at 10 k-points) to 2.7 min (60 k-points, bands at 10 k-points) on 16 vCPUs, summing to 6.0 min.", "r²SCAN+SOC single point with band energies (40 atoms, 16 k-points, bands at 10 k-points): 37 min on 16 vCPUs (Intel Xeon).", "Together these used 19 vCPU-hours."]}}